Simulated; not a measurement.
{"material": "amorphous Tb₀.₇B₀.₃O₁.₅ on GaN", "family": "amorphous insulators on GaN and silicon carbide", "design": {"channel": "GaN", "host": "Tb", "guest": "B", "share": 0.3, "nitrogen": 0}, "what": "one periodic stack of amorphous Tb₀.₇B₀.₃O₁.₅ and GaN(0001), with two interfaces", "formula": "Ga120Tb31B13H18N120O75", "method": "Quenched from the melt with the learned potential PET-MAD, and partly relaxed in r²SCAN (our DFT code) with the channel's inner planes held. The barriers use this stack's line-up, HSE06 edges for the channel, and dielectric-dependent PBE0 edges for the vibrating glass. The channel is two mirrored halves, whose backs are capped with hydrogen and face each other across a gap.", "check_against_measurements": {"summary": "Barriers for holes were compared with 18 photoemission values from three groups, mostly of simple oxides on GaN. A change of insulator within one group's values was 0.63 eV off, against 1.03 eV for predicting no change, but among the metal oxides alone it was hardly better than predicting no change. Barriers for electrons failed the same check (1.6 eV off, no better than no change), and oxynitrides, the interface's own dipole and the other properties are unchecked.", "properties": {"barrier for holes": {"bar": "missed, with an error in a change of 0.63 eV, where 0.5 was allowed and predicting no change gives 1.03", "least_change_taken_as_resolved": "0.65 eV"}}, "failed": {"barrier for electrons": "an error in a change of 1.63 eV, against a bar of 0.50 and 1.60 for predicting no change"}}, "known_limit": "Against 12 measured cases on GaN and SiC, ten of this method's conduction edges were within about 0.8 eV, as often high as low. MgO's was about 3 eV too low, and that of an oxide of Al and Ti 1.5 eV too high. So a change in the barrier for electrons between insulators was no better than predicting none. Where our DFT code holds a lanthanide's 4f shell in the core, it uses pslibrary's PAW files with an added f projector. That projector was set by agreement with VASP, so a repeat in VASP isn't wholly independent.", "caveats": ["The learned potential treated Tb as Y. DFT has Tb with its 4f shell in the core, so the edges leave out any 4f levels.", "By our own rule, a cell is partly crystallised if its cations' strongest Bragg peak is over half a perfect crystal's. Glassy ones have 0.15 to 0.4 of it, and some lie between.", "The hybrid's gaps of these glasses can miss those of real films by about 2 eV either way. Silica's is 9.9 eV against a measured 8.9 (Afanas'ev and Stesmans, 2000), and MgO's barriers on GaN are 2.3 eV for holes and 0.1 for electrons, against a measured 1.2 and 2.8 (Supardan and colleagues, 2019)."], "quench_ps": 13.8, "partly_crystallised": false, "strongest_bragg_peak_of_the_cations": 0.15, "barriers_ev": {"electrons": 1.628, "holes": 1.554}, "r2scan_gap_at_one_k_point_ev": 2.418, "largest_force_left_ev_angstrom": 0.525, "structure_from_learned_potential": {"lattice_angstrom": [[9.567, 5.524, 0.0], [-9.567, 5.524, 0.0], [0.0, 0.0, 46.267]], "sites_fractional": [["Ga", 0.0077, 0.5018, 0.6077], ["Ga", 0.1723, 0.8371, 0.6064], ["Ga", 0.0016, 0.0047, 0.6076], ["Ga", 0.1769, 0.3335, 0.6085], ["Ga", 0.3334, 0.6694, 0.6038], ["Ga", 0.3378, 0.1688, 0.6053], ["Ga", 0.5037, 0.5122, 0.6054], ["Ga", 0.6719, 0.8405, 0.6085], ["Ga", 0.5059, 0.0053, 0.6041], ["Ga", 0.673, 0.3404, 0.608], ["Ga", 0.8349, 0.6707, 0.6058], ["Ga", 0.8317, 0.1696, 0.6047], ["N", 0.1659, 0.6694, 0.5915], ["N", 0.3378, 0.0032, 0.5922], ["N", 0.1695, 0.1669, 0.5927], ["N", 0.3323, 0.5003, 0.5918], ["N", 0.5049, 0.8378, 0.5922], ["N", 0.5051, 0.3408, 0.5935], ["N", 0.6714, 0.6763, 0.5917], ["N", 0.8361, 0.0049, 0.5928], ["N", 0.6696, 0.1751, 0.5913], ["N", 0.8403, 0.5039, 0.5932], ["N", 0.0046, 0.8391, 0.5932], ["N", 0.0068, 0.3323, 0.5942], ["Ga", 0.1657, 0.6668, 0.55], ["Ga", 0.3334, 0.0001, 0.55], ["Ga", 0.1664, 0.1666, 0.5506], ["Ga", 0.3327, 0.4991, 0.55], ["Ga", 0.5016, 0.8339, 0.5502], ["Ga", 0.5015, 0.3347, 0.5509], ["Ga", 0.6675, 0.6685, 0.5502], ["Ga", 0.8334, 0.9998, 0.5506], ["Ga", 0.6672, 0.1685, 0.5497], ["Ga", 0.8344, 0.5003, 0.5509], ["Ga", 0.0006, 0.8342, 0.5508], ["Ga", 0.0017, 0.3336, 0.5511], ["N", 0.0, 0.5, 0.5365], ["N", 0.1667, 0.8333, 0.5365], ["N", 0.0, 0.0, 0.5365], ["N", 0.1667, 0.3333, 0.5365], ["N", 0.3333, 0.6667, 0.5365], ["N", 0.3333, 0.1667, 0.5365], ["N", 0.5, 0.5, 0.5365], ["N", 0.6667, 0.8333, 0.5365], ["N", 0.5, 0.0, 0.5365], ["N", 0.6667, 0.3333, 0.5365], ["N", 0.8333, 0.6667, 0.5365], ["N", 0.8333, 0.1667, 0.5365], ["Ga", 0.0, 0.5, 0.4942], ["Ga", 0.1667, 0.8333, 0.4942], ["Ga", 0.0, 0.0, 0.4942], ["Ga", 0.1667, 0.3333, 0.4942], ["Ga", 0.3333, 0.6667, 0.4942], ["Ga", 0.3333, 0.1667, 0.4942], ["Ga", 0.5, 0.5, 0.4942], ["Ga", 0.6667, 0.8333, 0.4942], ["Ga", 0.5, 0.0, 0.4942], ["Ga", 0.6667, 0.3333, 0.4942], ["Ga", 0.8333, 0.6667, 0.4942], ["Ga", 0.8333, 0.1667, 0.4942], ["N", 0.1667, 0.6667, 0.4803], ["N", 0.3333, 1.0, 0.4803], ["N", 0.1667, 0.1667, 0.4803], ["N", 0.3333, 0.5, 0.4803], ["N", 0.5, 0.8333, 0.4803], ["N", 0.5, 0.3333, 0.4803], ["N", 0.6667, 0.6667, 0.4803], ["N", 0.8333, 1.0, 0.4803], ["N", 0.6667, 0.1667, 0.4803], ["N", 0.8333, 0.5, 0.4803], ["N", 0.0, 0.8333, 0.4803], ["N", 1.0, 0.3333, 0.4803], ["Ga", 0.1667, 0.6667, 0.438], ["Ga", 0.3333, 1.0, 0.438], ["Ga", 0.1667, 0.1667, 0.438], ["Ga", 0.3333, 0.5, 0.438], ["Ga", 0.5, 0.8333, 0.438], ["Ga", 0.5, 0.3333, 0.438], ["Ga", 0.6667, 0.6667, 0.438], ["Ga", 0.8333, 1.0, 0.438], ["Ga", 0.6667, 0.1667, 0.438], ["Ga", 0.8333, 0.5, 0.438], ["Ga", 0.0, 0.8333, 0.438], ["Ga", 1.0, 0.3333, 0.438], ["N", 0.0, 0.5, 0.4242], ["N", 0.1667, 0.8333, 0.4242], ["N", 0.0, 0.0, 0.4242], ["N", 0.1667, 0.3333, 0.4242], ["N", 0.3333, 0.6667, 0.4242], ["N", 0.3333, 0.1667, 0.4242], ["N", 0.5, 0.5, 0.4242], ["N", 0.6667, 0.8333, 0.4242], ["N", 0.5, 0.0, 0.4242], ["N", 0.6667, 0.3333, 0.4242], ["N", 0.8333, 0.6667, 0.4242], ["N", 0.8333, 0.1667, 0.4242], ["Ga", 0.0, 0.5, 0.3819], ["Ga", 0.1667, 0.8333, 0.3819], ["Ga", 0.0, 0.0, 0.3819], ["Ga", 0.1667, 0.3333, 0.3819], ["Ga", 0.3333, 0.6667, 0.3819], ["Ga", 0.3333, 0.1667, 0.3819], ["Ga", 0.5, 0.5, 0.3819], ["Ga", 0.6667, 0.8333, 0.3819], ["Ga", 0.5, 0.0, 0.3819], ["Ga", 0.6667, 0.3333, 0.3819], ["Ga", 0.8333, 0.6667, 0.3819], ["Ga", 0.8333, 0.1667, 0.3819], ["N", 0.1667, 0.6667, 0.3681], ["N", 0.3333, 1.0, 0.3681], ["N", 0.1667, 0.1667, 0.3681], ["N", 0.3333, 0.5, 0.3681], ["N", 0.5, 0.8333, 0.3681], ["N", 0.5, 0.3333, 0.3681], ["N", 0.6667, 0.6667, 0.3681], ["N", 0.8333, 1.0, 0.3681], ["N", 0.6667, 0.1667, 0.3681], ["N", 0.8333, 0.5, 0.3681], ["N", 0.0, 0.8333, 0.3681], ["N", 1.0, 0.3333, 0.3681], ["H", 0.3333, 1.0, 0.346], ["H", 0.1667, 0.1667, 0.346], ["H", 0.3333, 0.5, 0.346], ["H", 0.5, 0.8333, 0.346], ["H", 0.6667, 0.6667, 0.346], ["H", 0.6667, 0.1667, 0.346], ["H", 0.8333, 0.5, 0.346], ["H", 0.0, 0.8333, 0.346], ["H", 1.0, 0.3333, 0.346], ["Ga", 0.0026, 0.5026, 0.9989], ["Ga", 0.1606, 0.8366, 0.9998], ["Ga", 0.0024, 0.0034, 0.0028], ["Ga", 0.1729, 0.3391, 0.0017], ["Ga", 0.3347, 0.6701, 0.9984], ["Ga", 0.3386, 0.1672, 0.9972], ["Ga", 0.5015, 0.5006, 0.9986], ["Ga", 0.6711, 0.8404, 0.0003], ["Ga", 0.4973, 0.998, 0.9977], ["Ga", 0.666, 0.3325, 0.9998], ["Ga", 0.836, 0.6749, 0.0024], ["Ga", 0.8397, 0.1701, 0.0011], ["N", 0.1672, 0.671, 0.0124], ["N", 0.3316, 0.9995, 0.0129], ["N", 0.1727, 0.1699, 0.0135], ["N", 0.3395, 0.5077, 0.0142], ["N", 0.5011, 0.836, 0.0133], ["N", 0.5012, 0.3348, 0.0134], ["N", 0.6662, 0.6692, 0.0135], ["N", 0.8357, 0.0029, 0.0153], ["N", 0.6669, 0.1651, 0.0126], ["N", 0.8344, 0.5028, 0.0128], ["N", 0.0012, 0.8364, 0.0163], ["N", 0.0045, 0.3398, 0.0145], ["Ga", 0.1671, 0.6673, 0.0553], ["Ga", 0.3333, 0.0003, 0.0553], ["Ga", 0.1685, 0.1673, 0.0559], ["Ga", 0.335, 0.502, 0.0559], ["Ga", 0.4999, 0.8339, 0.0554], ["Ga", 0.4997, 0.3335, 0.0555], ["Ga", 0.6658, 0.6667, 0.0559], ["Ga", 0.8332, 0.0, 0.0568], ["Ga", 0.6661, 0.1657, 0.0554], ["Ga", 0.8336, 0.4999, 0.0557], ["Ga", 0.0008, 0.8336, 0.0574], ["Ga", 0.0007, 0.3345, 0.0563], ["N", 0.0, 0.5, 0.07], ["N", 0.1667, 0.8333, 0.07], ["N", 0.0, 0.0, 0.07], ["N", 0.1667, 0.3333, 0.07], ["N", 0.3333, 0.6667, 0.07], ["N", 0.3333, 0.1667, 0.07], ["N", 0.5, 0.5, 0.07], ["N", 0.6667, 0.8333, 0.07], ["N", 0.5, 0.0, 0.07], ["N", 0.6667, 0.3333, 0.07], ["N", 0.8333, 0.6667, 0.07], ["N", 0.8333, 0.1667, 0.07], ["Ga", 0.0, 0.5, 0.1123], ["Ga", 0.1667, 0.8333, 0.1123], ["Ga", 0.0, 0.0, 0.1123], ["Ga", 0.1667, 0.3333, 0.1123], ["Ga", 0.3333, 0.6667, 0.1123], ["Ga", 0.3333, 0.1667, 0.1123], ["Ga", 0.5, 0.5, 0.1123], ["Ga", 0.6667, 0.8333, 0.1123], ["Ga", 0.5, 0.0, 0.1123], ["Ga", 0.6667, 0.3333, 0.1123], ["Ga", 0.8333, 0.6667, 0.1123], ["Ga", 0.8333, 0.1667, 0.1123], ["N", 0.1667, 0.6667, 0.1261], ["N", 0.3333, 1.0, 0.1261], ["N", 0.1667, 0.1667, 0.1261], ["N", 0.3333, 0.5, 0.1261], ["N", 0.5, 0.8333, 0.1261], ["N", 0.5, 0.3333, 0.1261], ["N", 0.6667, 0.6667, 0.1261], ["N", 0.8333, 1.0, 0.1261], ["N", 0.6667, 0.1667, 0.1261], ["N", 0.8333, 0.5, 0.1261], ["N", 0.0, 0.8333, 0.1261], ["N", 1.0, 0.3333, 0.1261], ["Ga", 0.1667, 0.6667, 0.1684], ["Ga", 0.3333, 1.0, 0.1684], ["Ga", 0.1667, 0.1667, 0.1684], ["Ga", 0.3333, 0.5, 0.1684], ["Ga", 0.5, 0.8333, 0.1684], ["Ga", 0.5, 0.3333, 0.1684], ["Ga", 0.6667, 0.6667, 0.1684], ["Ga", 0.8333, 1.0, 0.1684], ["Ga", 0.6667, 0.1667, 0.1684], ["Ga", 0.8333, 0.5, 0.1684], ["Ga", 0.0, 0.8333, 0.1684], ["Ga", 1.0, 0.3333, 0.1684], ["N", 0.0, 0.5, 0.1822], ["N", 0.1667, 0.8333, 0.1822], ["N", 0.0, 0.0, 0.1822], ["N", 0.1667, 0.3333, 0.1822], ["N", 0.3333, 0.6667, 0.1822], ["N", 0.3333, 0.1667, 0.1822], ["N", 0.5, 0.5, 0.1822], ["N", 0.6667, 0.8333, 0.1822], ["N", 0.5, 0.0, 0.1822], ["N", 0.6667, 0.3333, 0.1822], ["N", 0.8333, 0.6667, 0.1822], ["N", 0.8333, 0.1667, 0.1822], ["Ga", 0.0, 0.5, 0.2245], ["Ga", 0.1667, 0.8333, 0.2245], ["Ga", 0.0, 0.0, 0.2245], ["Ga", 0.1667, 0.3333, 0.2245], ["Ga", 0.3333, 0.6667, 0.2245], ["Ga", 0.3333, 0.1667, 0.2245], ["Ga", 0.5, 0.5, 0.2245], ["Ga", 0.6667, 0.8333, 0.2245], ["Ga", 0.5, 0.0, 0.2245], ["Ga", 0.6667, 0.3333, 0.2245], ["Ga", 0.8333, 0.6667, 0.2245], ["Ga", 0.8333, 0.1667, 0.2245], ["N", 0.1667, 0.6667, 0.2384], ["N", 0.3333, 1.0, 0.2384], ["N", 0.1667, 0.1667, 0.2384], ["N", 0.3333, 0.5, 0.2384], ["N", 0.5, 0.8333, 0.2384], ["N", 0.5, 0.3333, 0.2384], ["N", 0.6667, 0.6667, 0.2384], ["N", 0.8333, 1.0, 0.2384], ["N", 0.6667, 0.1667, 0.2384], ["N", 0.8333, 0.5, 0.2384], ["N", 0.0, 0.8333, 0.2384], ["N", 1.0, 0.3333, 0.2384], ["H", 0.3333, 1.0, 0.2604], ["H", 0.1667, 0.1667, 0.2604], ["H", 0.3333, 0.5, 0.2604], ["H", 0.5, 0.8333, 0.2604], ["H", 0.6667, 0.6667, 0.2604], ["H", 0.6667, 0.1667, 0.2604], ["H", 0.8333, 0.5, 0.2604], ["H", 0.0, 0.8333, 0.2604], ["H", 1.0, 0.3333, 0.2604], ["B", 0.8225, 0.2917, 0.8993], ["O", 0.5112, 0.5831, 0.7409], ["Tb", 0.3855, 0.738, 0.8231], ["Tb", 0.3543, 0.7498, 0.7369], ["O", 0.1027, 0.6811, 0.8801], ["O", 0.1758, 0.9122, 0.7019], ["B", 0.3254, 0.2789, 0.6582], ["B", 0.1358, 0.8176, 0.8771], ["Tb", 0.3842, 0.0263, 0.6824], ["O", 0.8229, 0.7918, 0.7494], ["O", 0.5264, 0.3755, 0.8531], ["O", 0.4084, 0.738, 0.898], ["O", 0.529, 0.0447, 0.6439], ["O", 0.9544, 0.6158, 0.688], ["Tb", 0.6475, 0.5086, 0.6691], ["O", 0.99, 0.9655, 0.9638], ["Tb", 0.7527, 0.1638, 0.7393], ["O", 0.0654, 0.0907, 0.7874], ["O", 0.5098, 0.0001, 0.7456], ["O", 0.5029, 0.5035, 0.9583], ["O", 0.184, 0.8473, 0.6465], ["O", 0.7873, 0.1632, 0.6451], ["O", 0.033, 0.4863, 0.6467], ["O", 0.9622, 0.3688, 0.8915], ["O", 0.9649, 0.244, 0.6953], ["O", 0.5174, 0.641, 0.8255], ["Tb", 0.7476, 0.5139, 0.8632], ["O", 0.8146, 0.698, 0.8346], ["Tb", 0.8295, 0.5176, 0.9392], ["O", 0.6917, 0.3567, 0.6482], ["O", 0.287, 0.575, 0.7016], ["Tb", 0.378, 0.4044, 0.8229], ["O", 0.534, 0.8813, 0.8572], ["Tb", 0.6248, 0.7075, 0.7821], ["O", 0.5828, 0.2303, 0.7613], ["Tb", 0.0364, 0.3402, 0.9363], ["Tb", 0.2895, 0.8331, 0.9327], ["O", 0.3922, 0.3357, 0.6837], ["B", 0.4862, 0.1082, 0.7473], ["O", 0.4713, 0.972, 0.8995], ["Tb", 0.7178, 0.3819, 0.7956], ["O", 0.4354, 0.2533, 0.8988], ["O", 0.2866, 0.2393, 0.8597], ["B", 0.6545, 0.1131, 0.6578], ["O", 0.4683, 0.9897, 0.9582], ["B", 0.3511, 0.5981, 0.8865], ["O", 0.0855, 0.1775, 0.9153], ["O", 0.988, 0.0062, 0.6477], ["O", 0.8391, 0.3807, 0.7253], ["B", 0.8358, 0.8911, 0.7299], ["O", 0.3409, 0.6891, 0.9583], ["O", 0.6738, 0.8743, 0.648], ["B", 0.6081, 0.5968, 0.721], ["B", 0.9877, 0.8435, 0.9534], ["B", 0.1898, 0.0932, 0.7906], ["O", 0.7413, 0.9191, 0.8052], ["Tb", 0.9018, 0.5947, 0.7329], ["O", 0.9308, 0.0345, 0.8532], ["Tb", 0.064, 0.4946, 0.8527], ["O", 0.9981, 0.4985, 0.9581], ["O", 0.104, 0.8686, 0.8524], ["O", 0.9416, 0.9323, 0.7083], ["O", 0.3955, 0.8425, 0.6922], ["O", 0.6584, 0.1326, 0.6873], ["B", 0.4784, 0.8757, 0.8836], ["Tb", 0.8658, 0.3677, 0.6774], ["Tb", 0.0551, 0.4867, 0.7813], ["O", 0.1498, 0.6586, 0.8153], ["O", 0.3665, 0.1766, 0.9578], ["Tb", 0.7277, 0.8379, 0.8479], ["O", 0.7697, 0.1654, 0.9121], ["Tb", 0.4472, 0.343, 0.7497], ["O", 0.6551, 0.4996, 0.7216], ["O", 0.7656, 0.9649, 0.7283], ["O", 0.1304, 0.6385, 0.745], ["Tb", 0.9312, 0.1375, 0.8109], ["O", 0.942, 0.8587, 0.9188], ["O", 0.1798, 0.9639, 0.7839], ["O", 0.7744, 0.6258, 0.9041], ["O", 0.2012, 0.3629, 0.9628], ["O", 0.8211, 0.6763, 0.6449], ["O", 0.429, 0.7251, 0.7788], ["Tb", 0.179, 0.6723, 0.6736], ["O", 0.7458, 0.3615, 0.8997], ["Tb", 0.3221, 0.3129, 0.9336], ["O", 0.5644, 0.462, 0.7898], ["Tb", 0.852, 0.0099, 0.9333], ["O", 0.6455, 0.6822, 0.6975], ["Tb", 0.0214, 0.7666, 0.8111], ["O", 0.3879, 0.1211, 0.731], ["O", 0.8572, 0.2636, 0.781], ["Tb", 0.1953, 0.3542, 0.6973], ["Tb", 0.104, 0.0516, 0.8802], ["O", 0.3598, 0.5081, 0.9048], ["O", 0.2279, 0.3161, 0.6481], ["O", 0.8472, 0.4332, 0.8354], ["O", 0.1147, 0.3779, 0.8161], ["B", 0.4175, 0.2849, 0.8714], ["Tb", 0.8461, 0.0316, 0.6772], ["O", 0.6751, 0.3356, 0.9598], ["Tb", 0.1466, 0.0242, 0.7364], ["O", 0.3249, 0.6744, 0.6423], ["Tb", 0.0004, 0.8333, 0.6695], ["O", 0.2252, 0.2475, 0.7335], ["O", 0.7199, 0.8084, 0.9009], ["O", 0.6799, 0.8555, 0.9605], ["O", 0.8991, 0.5674, 0.7811], ["O", 0.1167, 0.8377, 0.9584], ["O", 0.3437, 0.1755, 0.6458], ["O", 0.8669, 0.709, 0.9621], ["O", 0.3144, 0.2172, 0.7928], ["O", 0.8878, 0.174, 0.9632], ["B", 0.8114, 0.7617, 0.9081], ["O", 0.2939, 0.5705, 0.8599], ["Tb", 0.4906, 0.7128, 0.6706], ["Tb", 0.5146, 0.6817, 0.9372], ["Tb", 0.55, 0.1691, 0.9281], ["O", 0.1979, 0.9154, 0.8986], ["O", 0.5128, 0.5518, 0.6439]]}, "structure_after_r2scan": {"lattice_angstrom": [[9.567, 5.524, 0.0], [-9.567, 5.524, 0.0], [0.0, 0.0, 46.267]], "sites_fractional": [["Ga", 0.0022, 0.4965, 0.6076], ["Ga", 0.1675, 0.8333, 0.6064], ["Ga", 0.9966, 0.0011, 0.608], ["Ga", 0.1725, 0.3296, 0.6082], ["Ga", 0.3277, 0.6645, 0.604], ["Ga", 0.3333, 0.165, 0.6052], ["Ga", 0.4989, 0.5072, 0.6053], ["Ga", 0.6653, 0.8348, 0.6082], ["Ga", 0.5005, 0.0006, 0.6038], ["Ga", 0.6677, 0.335, 0.6075], ["Ga", 0.8291, 0.6652, 0.605], ["Ga", 0.8264, 0.1647, 0.6051], ["N", 0.1609, 0.6655, 0.5917], ["N", 0.333, 0.9994, 0.5921], ["N", 0.165, 0.1629, 0.5928], ["N", 0.3282, 0.4966, 0.5918], ["N", 0.499, 0.8329, 0.5922], ["N", 0.5006, 0.3365, 0.5934], ["N", 0.6659, 0.6717, 0.5915], ["N", 0.831, 0.0003, 0.593], ["N", 0.6652, 0.1702, 0.5912], ["N", 0.8356, 0.499, 0.593], ["N", 1.0, 0.8355, 0.5935], ["N", 0.002, 0.3275, 0.5942], ["Ga", 0.1652, 0.6664, 0.5501], ["Ga", 0.3329, 0.9997, 0.55], ["Ga", 0.1658, 0.1661, 0.5506], ["Ga", 0.3323, 0.4988, 0.55], ["Ga", 0.5007, 0.8331, 0.5502], ["Ga", 0.5009, 0.3342, 0.5508], ["Ga", 0.6666, 0.668, 0.5501], ["Ga", 0.8329, 0.9994, 0.5507], ["Ga", 0.6668, 0.168, 0.5497], ["Ga", 0.8339, 0.4997, 0.5508], ["Ga", 0.0002, 0.8341, 0.5509], ["Ga", 0.0011, 0.3328, 0.5511], ["N", 0.0, 0.5, 0.5365], ["N", 0.1667, 0.8333, 0.5365], ["N", 0.0, 0.0, 0.5365], ["N", 0.1667, 0.3333, 0.5365], ["N", 0.3333, 0.6667, 0.5365], ["N", 0.3333, 0.1667, 0.5365], ["N", 0.5, 0.5, 0.5365], ["N", 0.6667, 0.8333, 0.5365], ["N", 0.5, 0.0, 0.5365], ["N", 0.6667, 0.3333, 0.5365], ["N", 0.8333, 0.6667, 0.5365], ["N", 0.8333, 0.1667, 0.5365], ["Ga", 0.0, 0.5, 0.4942], ["Ga", 0.1667, 0.8333, 0.4942], ["Ga", 0.0, 0.0, 0.4942], ["Ga", 0.1667, 0.3333, 0.4942], ["Ga", 0.3333, 0.6667, 0.4942], ["Ga", 0.3333, 0.1667, 0.4942], ["Ga", 0.5, 0.5, 0.4942], ["Ga", 0.6667, 0.8333, 0.4942], ["Ga", 0.5, 0.0, 0.4942], ["Ga", 0.6667, 0.3333, 0.4942], ["Ga", 0.8333, 0.6667, 0.4942], ["Ga", 0.8333, 0.1667, 0.4942], ["N", 0.1667, 0.6667, 0.4803], ["N", 0.3333, 1.0, 0.4803], ["N", 0.1667, 0.1667, 0.4803], ["N", 0.3333, 0.5, 0.4803], ["N", 0.5, 0.8333, 0.4803], ["N", 0.5, 0.3333, 0.4803], ["N", 0.6667, 0.6667, 0.4803], ["N", 0.8333, 1.0, 0.4803], ["N", 0.6667, 0.1667, 0.4803], ["N", 0.8333, 0.5, 0.4803], ["N", 0.0, 0.8333, 0.4803], ["N", 1.0, 0.3333, 0.4803], ["Ga", 0.1667, 0.6667, 0.438], ["Ga", 0.3333, 1.0, 0.438], ["Ga", 0.1667, 0.1667, 0.438], ["Ga", 0.3333, 0.5, 0.438], ["Ga", 0.5, 0.8333, 0.438], ["Ga", 0.5, 0.3333, 0.438], ["Ga", 0.6667, 0.6667, 0.438], ["Ga", 0.8333, 1.0, 0.438], ["Ga", 0.6667, 0.1667, 0.438], ["Ga", 0.8333, 0.5, 0.438], ["Ga", 0.0, 0.8333, 0.438], ["Ga", 1.0, 0.3333, 0.438], ["N", 0.0, 0.5, 0.4242], ["N", 0.1667, 0.8333, 0.4242], ["N", 0.0, 0.0, 0.4242], ["N", 0.1667, 0.3333, 0.4242], ["N", 0.3333, 0.6667, 0.4242], ["N", 0.3333, 0.1667, 0.4242], ["N", 0.5, 0.5, 0.4242], ["N", 0.6667, 0.8333, 0.4242], ["N", 0.5, 0.0, 0.4242], ["N", 0.6667, 0.3333, 0.4242], ["N", 0.8333, 0.6667, 0.4242], ["N", 0.8333, 0.1667, 0.4242], ["Ga", 0.0, 0.5, 0.3819], ["Ga", 0.1667, 0.8333, 0.3819], ["Ga", 0.0, 0.0, 0.3819], ["Ga", 0.1667, 0.3333, 0.3819], ["Ga", 0.3333, 0.6667, 0.3819], ["Ga", 0.3333, 0.1667, 0.3819], ["Ga", 0.5, 0.5, 0.3819], ["Ga", 0.6667, 0.8333, 0.3819], ["Ga", 0.5, 0.0, 0.3819], ["Ga", 0.6667, 0.3333, 0.3819], ["Ga", 0.8333, 0.6667, 0.3819], ["Ga", 0.8333, 0.1667, 0.3819], ["N", 0.1667, 0.6667, 0.3681], ["N", 0.3333, 1.0, 0.3681], ["N", 0.1667, 0.1667, 0.3681], ["N", 0.3333, 0.5, 0.3681], ["N", 0.5, 0.8333, 0.3681], ["N", 0.5, 0.3333, 0.3681], ["N", 0.6667, 0.6667, 0.3681], ["N", 0.8333, 1.0, 0.3681], ["N", 0.6667, 0.1667, 0.3681], ["N", 0.8333, 0.5, 0.3681], ["N", 0.0, 0.8333, 0.3681], ["N", 1.0, 0.3333, 0.3681], ["H", 0.3333, 1.0, 0.346], ["H", 0.1667, 0.1667, 0.346], ["H", 0.3333, 0.5, 0.346], ["H", 0.5, 0.8333, 0.346], ["H", 0.6667, 0.6667, 0.346], ["H", 0.6667, 0.1667, 0.346], ["H", 0.8333, 0.5, 0.346], ["H", 0.0, 0.8333, 0.346], ["H", 1.0, 0.3333, 0.346], ["Ga", 0.0053, 0.5029, 0.9985], ["Ga", 0.1669, 0.8364, 0.0041], ["Ga", 0.0032, 0.0033, 0.0024], ["Ga", 0.1742, 0.3362, 0.0024], ["Ga", 0.3362, 0.6688, 0.0], ["Ga", 0.3402, 0.1652, 0.9976], ["Ga", 0.5001, 0.4967, 0.9981], ["Ga", 0.6707, 0.8371, 0.9999], ["Ga", 0.502, 0.9989, 0.9987], ["Ga", 0.6692, 0.3338, 0.9989], ["Ga", 0.8359, 0.6701, 0.003], ["Ga", 0.8425, 0.171, 0.9996], ["N", 0.1686, 0.6683, 0.0138], ["N", 0.3373, 0.0012, 0.0142], ["N", 0.1735, 0.1664, 0.0138], ["N", 0.3405, 0.5054, 0.0145], ["N", 0.5037, 0.8353, 0.0139], ["N", 0.5032, 0.3334, 0.0132], ["N", 0.6666, 0.6663, 0.0132], ["N", 0.8365, 0.0023, 0.0144], ["N", 0.6713, 0.1672, 0.0124], ["N", 0.8373, 0.5017, 0.0131], ["N", 0.0005, 0.8356, 0.0167], ["N", 0.0061, 0.339, 0.0142], ["Ga", 0.1668, 0.6658, 0.0562], ["Ga", 0.335, 0.0016, 0.0561], ["Ga", 0.1684, 0.1665, 0.056], ["Ga", 0.3352, 0.5015, 0.0562], ["Ga", 0.5004, 0.834, 0.0558], ["Ga", 0.5002, 0.3335, 0.0554], ["Ga", 0.6654, 0.6663, 0.0557], ["Ga", 0.8332, 0.0003, 0.0563], ["Ga", 0.6671, 0.1665, 0.0552], ["Ga", 0.8339, 0.4994, 0.0558], ["Ga", 0.9998, 0.8337, 0.0578], ["Ga", 0.0005, 0.3342, 0.0561], ["N", 0.0, 0.5, 0.07], ["N", 0.1667, 0.8333, 0.07], ["N", 0.0, 0.0, 0.07], ["N", 0.1667, 0.3333, 0.07], ["N", 0.3333, 0.6667, 0.07], ["N", 0.3333, 0.1667, 0.07], ["N", 0.5, 0.5, 0.07], ["N", 0.6667, 0.8333, 0.07], ["N", 0.5, 0.0, 0.07], ["N", 0.6667, 0.3333, 0.07], ["N", 0.8333, 0.6667, 0.07], ["N", 0.8333, 0.1667, 0.07], ["Ga", 0.0, 0.5, 0.1123], ["Ga", 0.1667, 0.8333, 0.1123], ["Ga", 0.0, 0.0, 0.1123], ["Ga", 0.1667, 0.3333, 0.1123], ["Ga", 0.3333, 0.6667, 0.1123], ["Ga", 0.3333, 0.1667, 0.1123], ["Ga", 0.5, 0.5, 0.1123], ["Ga", 0.6667, 0.8333, 0.1123], ["Ga", 0.5, 0.0, 0.1123], ["Ga", 0.6667, 0.3333, 0.1123], ["Ga", 0.8333, 0.6667, 0.1123], ["Ga", 0.8333, 0.1667, 0.1123], ["N", 0.1667, 0.6667, 0.1261], ["N", 0.3333, 1.0, 0.1261], ["N", 0.1667, 0.1667, 0.1261], ["N", 0.3333, 0.5, 0.1261], ["N", 0.5, 0.8333, 0.1261], ["N", 0.5, 0.3333, 0.1261], ["N", 0.6667, 0.6667, 0.1261], ["N", 0.8333, 1.0, 0.1261], ["N", 0.6667, 0.1667, 0.1261], ["N", 0.8333, 0.5, 0.1261], ["N", 0.0, 0.8333, 0.1261], ["N", 1.0, 0.3333, 0.1261], ["Ga", 0.1667, 0.6667, 0.1684], ["Ga", 0.3333, 1.0, 0.1684], ["Ga", 0.1667, 0.1667, 0.1684], ["Ga", 0.3333, 0.5, 0.1684], ["Ga", 0.5, 0.8333, 0.1684], ["Ga", 0.5, 0.3333, 0.1684], ["Ga", 0.6667, 0.6667, 0.1684], ["Ga", 0.8333, 1.0, 0.1684], ["Ga", 0.6667, 0.1667, 0.1684], ["Ga", 0.8333, 0.5, 0.1684], ["Ga", 0.0, 0.8333, 0.1684], ["Ga", 1.0, 0.3333, 0.1684], ["N", 0.0, 0.5, 0.1822], ["N", 0.1667, 0.8333, 0.1822], ["N", 0.0, 0.0, 0.1822], ["N", 0.1667, 0.3333, 0.1822], ["N", 0.3333, 0.6667, 0.1822], ["N", 0.3333, 0.1667, 0.1822], ["N", 0.5, 0.5, 0.1822], ["N", 0.6667, 0.8333, 0.1822], ["N", 0.5, 0.0, 0.1822], ["N", 0.6667, 0.3333, 0.1822], ["N", 0.8333, 0.6667, 0.1822], ["N", 0.8333, 0.1667, 0.1822], ["Ga", 0.0, 0.5, 0.2245], ["Ga", 0.1667, 0.8333, 0.2245], ["Ga", 0.0, 0.0, 0.2245], ["Ga", 0.1667, 0.3333, 0.2245], ["Ga", 0.3333, 0.6667, 0.2245], ["Ga", 0.3333, 0.1667, 0.2245], ["Ga", 0.5, 0.5, 0.2245], ["Ga", 0.6667, 0.8333, 0.2245], ["Ga", 0.5, 0.0, 0.2245], ["Ga", 0.6667, 0.3333, 0.2245], ["Ga", 0.8333, 0.6667, 0.2245], ["Ga", 0.8333, 0.1667, 0.2245], ["N", 0.1667, 0.6667, 0.2384], ["N", 0.3333, 1.0, 0.2384], ["N", 0.1667, 0.1667, 0.2384], ["N", 0.3333, 0.5, 0.2384], ["N", 0.5, 0.8333, 0.2384], ["N", 0.5, 0.3333, 0.2384], ["N", 0.6667, 0.6667, 0.2384], ["N", 0.8333, 1.0, 0.2384], ["N", 0.6667, 0.1667, 0.2384], ["N", 0.8333, 0.5, 0.2384], ["N", 0.0, 0.8333, 0.2384], ["N", 1.0, 0.3333, 0.2384], ["H", 0.3333, 1.0, 0.2604], ["H", 0.1667, 0.1667, 0.2604], ["H", 0.3333, 0.5, 0.2604], ["H", 0.5, 0.8333, 0.2604], ["H", 0.6667, 0.6667, 0.2604], ["H", 0.6667, 0.1667, 0.2604], ["H", 0.8333, 0.5, 0.2604], ["H", 0.0, 0.8333, 0.2604], ["H", 1.0, 0.3333, 0.2604], ["B", 0.8108, 0.2655, 0.8995], ["O", 0.4876, 0.5656, 0.739], ["Tb", 0.3574, 0.7148, 0.8234], ["Tb", 0.3294, 0.7308, 0.7372], ["O", 0.9969, 0.6175, 0.8774], ["O", 0.1539, 0.88, 0.7025], ["B", 0.3168, 0.2699, 0.6585], ["B", 0.0766, 0.7638, 0.8789], ["Tb", 0.3633, 0.0073, 0.6814], ["O", 0.8009, 0.7716, 0.7496], ["O", 0.5213, 0.352, 0.8505], ["O", 0.3785, 0.7274, 0.8997], ["O", 0.5158, 0.0312, 0.6437], ["O", 0.9271, 0.5954, 0.6875], ["Tb", 0.6386, 0.4964, 0.6691], ["O", 0.9912, 0.9565, 0.9625], ["Tb", 0.7286, 0.146, 0.7383], ["O", 0.04, 0.0686, 0.7836], ["O", 0.4847, 0.9777, 0.746], ["O", 0.4945, 0.4919, 0.958], ["O", 0.1754, 0.8414, 0.6467], ["O", 0.7744, 0.1499, 0.6454], ["O", 0.0185, 0.475, 0.6467], ["O", 0.9495, 0.3307, 0.8916], ["O", 0.9453, 0.2276, 0.696], ["O", 0.4908, 0.618, 0.8263], ["Tb", 0.7469, 0.5031, 0.8642], ["O", 0.7923, 0.6802, 0.8347], ["Tb", 0.8415, 0.521, 0.9356], ["O", 0.6798, 0.3429, 0.6476], ["O", 0.2599, 0.557, 0.7021], ["Tb", 0.3659, 0.3797, 0.8221], ["O", 0.5022, 0.8628, 0.8575], ["Tb", 0.5965, 0.6828, 0.7817], ["O", 0.5573, 0.2099, 0.7599], ["Tb", 0.055, 0.3485, 0.9355], ["Tb", 0.292, 0.8298, 0.9361], ["O", 0.3806, 0.3235, 0.6845], ["B", 0.4617, 0.0862, 0.7464], ["O", 0.4481, 0.9637, 0.8995], ["Tb", 0.6874, 0.3544, 0.7962], ["O", 0.4419, 0.249, 0.8982], ["O", 0.2816, 0.2223, 0.8604], ["B", 0.6407, 0.0999, 0.6577], ["O", 0.48, 0.9909, 0.9593], ["B", 0.3119, 0.5861, 0.8891], ["O", 0.0801, 0.1637, 0.9147], ["O", 0.9782, 0.9989, 0.6481], ["O", 0.8234, 0.3679, 0.7262], ["B", 0.8151, 0.8711, 0.73], ["O", 0.3365, 0.6825, 0.9603], ["O", 0.6593, 0.8601, 0.6478], ["B", 0.59, 0.5818, 0.7203], ["B", 0.0028, 0.8388, 0.9611], ["B", 0.1626, 0.0708, 0.7898], ["O", 0.7082, 0.8946, 0.8044], ["Tb", 0.8806, 0.5833, 0.7333], ["O", 0.911, 0.0202, 0.8497], ["Tb", 0.0303, 0.4537, 0.8512], ["O", 0.0078, 0.5028, 0.9578], ["O", 0.0852, 0.8442, 0.8547], ["O", 0.9224, 0.9112, 0.7086], ["O", 0.3824, 0.8273, 0.692], ["O", 0.6424, 0.1175, 0.6873], ["B", 0.4502, 0.8629, 0.884], ["Tb", 0.8503, 0.355, 0.6776], ["Tb", 0.0246, 0.4636, 0.7803], ["O", 0.1206, 0.6302, 0.8158], ["O", 0.3664, 0.1676, 0.9581], ["Tb", 0.7016, 0.8181, 0.8475], ["O", 0.743, 0.135, 0.9106], ["Tb", 0.4251, 0.3236, 0.747], ["O", 0.6351, 0.4831, 0.7215], ["O", 0.7479, 0.9475, 0.7284], ["O", 0.1059, 0.6265, 0.7456], ["Tb", 0.9021, 0.1127, 0.8076], ["O", 0.9001, 0.8631, 0.904], ["O", 0.1523, 0.9399, 0.7853], ["O", 0.7427, 0.6133, 0.9051], ["O", 0.2014, 0.3437, 0.9639], ["O", 0.8086, 0.6639, 0.6439], ["O", 0.3999, 0.6957, 0.7788], ["Tb", 0.161, 0.6588, 0.6742], ["O", 0.7458, 0.3471, 0.9003], ["Tb", 0.3144, 0.2947, 0.9323], ["O", 0.5369, 0.441, 0.7884], ["Tb", 0.8397, 0.0039, 0.9317], ["O", 0.6359, 0.6716, 0.6975], ["Tb", 0.9996, 0.744, 0.8121], ["O", 0.3637, 0.0974, 0.7297], ["O", 0.8255, 0.2407, 0.7805], ["Tb", 0.1755, 0.3368, 0.6963], ["Tb", 0.0757, 0.0321, 0.8775], ["O", 0.3039, 0.4909, 0.9087], ["O", 0.2204, 0.3083, 0.6481], ["O", 0.8177, 0.3953, 0.8349], ["O", 0.0833, 0.3497, 0.8147], ["B", 0.4159, 0.2689, 0.8703], ["Tb", 0.8287, 0.0149, 0.6776], ["O", 0.6856, 0.3445, 0.9591], ["Tb", 0.1233, 0.0003, 0.7366], ["O", 0.3088, 0.6597, 0.6425], ["Tb", 0.9838, 0.8189, 0.6692], ["O", 0.2021, 0.2241, 0.7319], ["O", 0.6608, 0.7752, 0.8993], ["O", 0.6754, 0.8435, 0.9601], ["O", 0.8705, 0.5433, 0.782], ["O", 0.1305, 0.8437, 0.9639], ["O", 0.3354, 0.1672, 0.6458], ["O", 0.8821, 0.7072, 0.9624], ["O", 0.2874, 0.1934, 0.7917], ["O", 0.8912, 0.1776, 0.9615], ["B", 0.7705, 0.7484, 0.9032], ["O", 0.261, 0.5613, 0.862], ["Tb", 0.4759, 0.6996, 0.6709], ["Tb", 0.5026, 0.6682, 0.9369], ["Tb", 0.5533, 0.1669, 0.9283], ["O", 0.1439, 0.8299, 0.9033], ["O", 0.5019, 0.5388, 0.6441]]}, "definitions": "The barrier for holes is the channel's valence edge less the insulator's, and that for electrons is the insulator's conduction edge less the channel's. By our own rule, the glass's valence edge passes over one filled level for every 20 anions, which in oxides usually puts it 0.2 to 0.7 eV under the highest, and with nitrogen can put it further. Its conduction edge passes over up to as many empty levels that are spread over fewer than ten atoms.", "run_times": ["r²SCAN and HSE06 on the channel's crystal in our DFT code (4 atoms): 11 s on 16 vCPUs (Intel Xeon).", "melt, quench and vibrations of the glass with PET-MAD, 6 runs (100 atoms): 920 to 1,463 s each on 4 vCPUs (AMD EPYC, Intel Xeon).", "r²SCAN relaxation of the glass in our DFT code, 6 runs (100 atoms): 214 to 857 s each on 16 vCPUs (Intel Xeon).", "levels of the glass in our DFT code, once with HSE06 and twice with dielectric-dependent PBE0, 6 runs (100 atoms): 254 to 576 s each on 16 vCPUs (Intel Xeon).", "melt and quench of the insulator on the channel with PET-MAD, 10 runs (287 atoms): 824 to 1,952 s each on 16 vCPUs (AMD EPYC, Intel Xeon).", "r²SCAN relaxation of the stack in our DFT code, 10 runs (377 atoms): 427 to 1,241 s each on 16 vCPUs (Intel Xeon)."]}